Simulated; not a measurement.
{"formula": "Ru(CO)3(BF4)2·3H2O", "space_group": "R-3", "property": "Mössbauer parameters", "of": {"nucleus": "99Ru"}, "method": {"name": "r²SCAN+rVV10", "program": "dft", "known_error": "In our tests its isomer shifts missed 11 measured ones by 0.06 mm/s on average, of a range of 1.9."}, "notes": ["The parameters are for atoms at rest. Velocities are for the γ ray of 89.4 keV. The coupling is eQVzz, for the excited level's tabulated quadrupole moment Q of +231 mb (Stone, IAEA, INDC(NDS)-0833, 2021).", "The isomer shift is against Ru metal, from the density at the nucleus by a straight line that is fitted to the measured shifts of 11 sites. Four of those are complex ions, which we calculated in salts of our own choice. We haven't compared this nucleus's calculated couplings with measured ones.", "The remaining notes are on the crystal's structure and ground state.", "In a crystal of molecules, the gap in r²SCAN+rVV10 was typically 35 to 45% narrower than by G₀W₀ in our tests."], "values": {"sites": {"Ru": {"isomer_shift_mm_per_s": -0.09, "quadrupole_coupling_mm_per_s": 0.09, "Vzz_1e21_V_per_m2": 1.22, "asymmetry": 0, "Vzz_axis": "along c"}}}, "structure": {"cell": {"a": 7.405, "c": 34.06}, "sites": [["Ru", "6c", 0, 0, 0.0804], ["H", "18f", 0.0411, 0.4488, 0.3852], ["H", "18f", 0.0492, 0.4298, 0.6369], ["B", "6c", 0, 0, 0.2234], ["B", "6c", 0, 0, 0.3555], ["C", "18f", 0.0941, 0.57, 0.7793], ["O", "18f", 0.0486, 0.4852, 0.2015], ["O", "18f", 0.0861, 0.5685, 0.6272], ["F", "6c", 0, 0, 0.1829], ["F", "6c", 0, 0, 0.3144], ["F", "18f", 0.0308, 0.839, 0.3693], ["F", "18f", 0.0441, 0.848, 0.2378]], "relaxed_in": "r²SCAN+rVV10", "starting_structure": "a measured one from the Crystallography Open Database"}, "ground_state": {"method": "r²SCAN+rVV10", "program": "dft", "energy_above_hull_meV_per_atom": 15, "magnetic_order": "none"}, "notes_on_the_results": {"notes": ["By Löwdin's projections, Ru's d orbitals hold 6.81 electrons, and dxy + dx²−y² − (dxz + dyz)/2 − dz² is +0.16, with z along the axis of Vzz. These counts move charge from anions to cations, so they compare only between sites with like neighbours, and to about 0.03 electron. A positive imbalance makes Vzz more positive, but uneven p orbitals, which aren't counted, often outweigh it.", "The remaining notes are on the crystal's structure and ground state.", "Its volume ends 6% smaller than in the measured structure from which it began. The calculation leaves out thermal and zero-point expansion."]}, "run_times": {"this_property": ["r²SCAN+rVV10 single point with electric field gradients (52 atoms, 81 k-points): 11 s on 16 vCPUs (AMD EPYC).", "r²SCAN+rVV10 single point (52 atoms, 81 k-points): 33 s on 16 vCPUs (Intel Xeon).", "Together these used 12 vCPU-minutes."]}}